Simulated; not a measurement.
{"formula": "BaPdPtGa2", "space_group": "P4/nmm", "property": "orbital make-up of the electronic states", "method": {"name": "r²SCAN, with Löwdin's projections of the states", "program": "our DFT code", "known_error": "In our tests on 61 crystals, our DFT code and VASP agreed within 0.05 eV on a centre and 1 point on a share nine times in ten, but another choice of orbitals often changes a share by 10 to 60% of itself, and typically moves a centre by 0.1 eV, or by 0.3 for an early metal's d and 0.7 for a metal's p."}, "notes": ["Our DFT code projects the states on free atoms' orbitals, made orthogonal by Löwdin's method, and our own script averages over energy, so counts and shares are approximate.", "A shell's centre is the mean energy of the middle 80% of its filled states, over all its element's atoms, and its marks are the means around their 10% and 90% points. Its count includes its share of the bonds, so a formally empty shell has one too.", "Energies are from the Fermi level, and states are counted down to −12 eV, or −17 for Ba 5p, Ga 4s and Ga 4p. A shell may have gaps between its marks, so its centre is a mean and needn't be a level. Weight in a distant band can pull a mark far out, and the centre too.", "Densities of states are of both spins, and are converged to about 5%, except beside narrow peaks and in dips. Those at the Fermi level are averaged over about 0.1 eV, so beside a steep edge they take in its tail.", "The rest of the states lies in shells that aren't named, such as most elements' outer s, or in no orbital, as between the atoms. Most metals' empty p shells aren't projected on, so their neighbours' counts and shares take in part of that weight.", "The empty d shell of Ba is projected on for the shares, and not for the counts.", "The d shell of Ba is wide enough to take in part of the neighbours' states, so its weight at the Fermi level can be too high.", "These states are calculated without spin–orbit coupling, which would split Ba 5p and Pt 5d."], "values": {"filled_shells": {"Ba 5p": {"electrons_per_atom": 5.9, "centre_eV": -13.32, "lower_mark_eV": -13.5, "upper_mark_eV": -11.9}, "Pd 4d": {"electrons_per_atom": 9.4, "centre_eV": -3.22, "lower_mark_eV": -4.5, "upper_mark_eV": -2.2}, "Pt 5d": {"electrons_per_atom": 9.1, "centre_eV": -3.31, "lower_mark_eV": -4.7, "upper_mark_eV": -2.1}, "Ga 4s": {"electrons_per_atom": 1.4, "centre_eV": -6.3, "lower_mark_eV": -8.3, "upper_mark_eV": -1.4}, "Ga 4p": {"electrons_per_atom": 2.2, "centre_eV": -2.96, "lower_mark_eV": -7.4, "upper_mark_eV": -0.3}}, "states_at_the_fermi_level_per_eV_per_atom": 0.54, "mean_states_per_eV_per_atom_in_ranges_from_the_fermi_level": {"−1.5 to 0 eV": 0.38, "−0.3 to 0 eV": 0.57, "0 to 0.3 eV": 0.54, "0 to 1.5 eV": 0.49}, "shares_at_the_fermi_level_percent": {"Ga 4p": 46, "Ba 5d": 19, "Pt 5d": 11, "Pd 4d": 10, "Ga 4s": 6, "the rest": 9}, "states_at_the_fermi_level_per_eV_per_atom_of_its_element": {"Ba 5d": 0.51, "Pd 4d": 0.26, "Pt 5d": 0.29, "Ga 4s": 0.08, "Ga 4p": 0.63}}, "structure": {"origin_choice": 2, "cell": {"a": 4.533, "c": 10.254}, "sites": [["Ba", "2c", 0.25, 0.25, 0.2461], ["Pd", "2a", 0.75, 0.25, 0], ["Pt", "2c", 0.25, 0.25, 0.6242], ["Ga", "2b", 0.75, 0.25, 0.5], ["Ga", "2c", 0.25, 0.25, 0.8825]], "relaxed_in": "r²SCAN", "starting_structure": "a calculated one from the Open Quantum Materials Database"}, "ground_state": {"method": "r²SCAN", "program": "our DFT code", "energy_above_hull_meV_per_atom": 19, "magnetic_order": "none"}, "notes_on_the_results": {"notes": ["Within 1.5 eV of the Fermi level the density of states, per eV and atom and averaged over about 0.1 eV, is highest (0.59) at +0.60 eV. Within 1.5 eV of the Fermi level it is lowest (0.21) at −1.40 eV."]}, "run_times": {"this_property": ["Our DFT code, r²SCAN single point with density of states, 2 runs (10 atoms, 256 k-points, 1,575-point k-mesh for the density of states): 22 s each on 16 vCPUs (AMD EPYC).", "Of these, the runs added for the analysis of the shells (methods run: r²SCAN) used 5.9 vCPU-minutes.", "Of these, the runs added for the analysis of the Fermi level (methods run: r²SCAN) used 5.9 vCPU-minutes.", "A calculation may also rest on runs that weren't added for it."]}}